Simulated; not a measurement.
{"formula": "Sr2Cu4Zn5", "space_group": "C2/m", "property": "Bader charges", "method": {"name": "r²SCAN, with Bader's analysis of the density", "program": "our DFT code", "known_error": "In our tests on over 100 crystals, our DFT code's and VASP's mean charges of an element differed by 0.01 e in the median, and by about 0.3 e at most, in perchlorates, where our DFT code's match a calculation with all the electrons."}, "notes": ["Sites are numbered by element in the order of the structure's list, and are given only where an element's atoms differ by 0.05 e or more.", "A Bader charge is not an oxidation state: in a salt it's usually smaller, and in an alloy it also counts how the atoms share the space.", "Our own script averages the atoms' charges, and gives any maximum of the density on a bond between two like atoms of a non-metal or metalloid to those atoms.", "Electrons between the atoms, as in an electride, count as an atom's unless the density has a maximum there."], "structure": {"cell": {"a": 12.544, "b": 5.291, "c": 7.932, "beta": 127.4}, "sites": [["Sr", "4i", 0.276, 0, 0.7102], ["Cu", "4i", 0.228, 0, 0.0614], ["Cu", "4i", 0.3869, 0, 0.4397], ["Zn", "2a", 0, 0, 0], ["Zn", "8j", 0.0464, 0.2515, 0.7624]], "relaxed_in": "r²SCAN", "starting_structure": "a calculated one from the Alexandria database"}, "values": {"mean_charges_e": {"Sr": 1.36, "Cu": -0.49, "Zn": -0.15}, "charges_of_unlike_sites_e": {"Cu1": -0.4, "Cu2": -0.58, "Zn1": -0.24, "Zn2": -0.13}, "mean_basin_volumes_Å3": {"Sr": 20.0, "Cu": 18.0, "Zn": 19.4}}, "ground_state": {"method": "r²SCAN", "program": "our DFT code", "energy_above_hull_meV_per_atom": 92, "magnetic_order": "none"}, "run_times": {"this_property": ["Our DFT code, r²SCAN single point with Bader charges (11 atoms, 480 k-points): 28 s on 16 vCPUs (AMD EPYC)."]}}